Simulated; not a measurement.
{"formula": "PbFeMo2O8", "space_group": "C2/m", "property": "magnetic ground state among collinear orders", "method": {"name": "r²SCAN+U (U = 2.5 eV on Fe and 2.7 eV on Mo)", "program": "dft", "known_error": "On oxides and halides with a U in our tests, it told rightly whether a magnet has a net moment or is an antiferromagnet in 158 of 184, missed measured ordered moments by 0.3 μB on average, and gave an order to 10 of 11 that really have none. Its competing phases and elements may have used any of our builds. Put on one zero, their energies agreed within 0.13 meV per atom in nine of ten, but about one magnetic run in fifty ended in another state."}, "notes": ["The moments are spins alone, and a site's is that within a sphere whose radius is about 0.4 of its atom's shortest bond.", "The values with spin–orbit coupling rest on a further run, with no atom moved and the spins started along c. All the others leave it out.", "In our tests on oxides, the gap in r²SCAN with a U missed measured ones by 0.5 eV on average, and was about as often too wide as too narrow.", "With spin–orbit coupling a gap in r²SCAN+U is usually too narrow, so it needn't be nearer the real one than the gap without.", "With a U, an order of the d orbitals can distort a crystal far more than it really does."], "caution": "Some of these results are doubtful; see the notes after them.", "structure": {"cell": {"a": 10.018, "b": 5.81, "c": 6.661, "beta": 90.72}, "sites": [["Pb", "2a", 0, 0, 0], ["Fe", "2c", 0, 0, 0.5], ["Mo", "4i", 0.3348, 0, 0.2255], ["O", "4i", 0.1656, 0, 0.3036], ["O", "4i", 0.3325, 0, 0.9654], ["O", "8j", 0.0796, 0.2456, 0.6959]], "relaxed_in": "r²SCAN+U (U = 2.5 eV on Fe and 2.7 eV on Mo)", "starting_structure": "a calculated one from the Alexandria database"}, "values": {"magnetic_order": "ferromagnetic", "kind_of_order_is_decided_in_this_method": false, "net_moment_μB_per_formula_unit": 4.0, "magnetisation_T": 0.24, "site_moments_μB": {"Fe": 3.48}, "with_spin_orbit": {"sizes_of_spin_moments_μB": {"Fe": 3.48}, "net_spin_moment_μB_per_formula_unit": 4.0}, "without_it_on_the_same_k_points": {"sizes_of_spin_moments_μB": {"Fe": 3.48}, "net_spin_moment_μB_per_formula_unit": 4.0}, "list_of_orders": [{"order": "parallel spins", "energy_meV_per_magnetic_atom": 0}, {"order": "spins opposed in none of the Fe–Fe pairs at 5.79 Å and all at 6.66 Å", "energy_meV_per_magnetic_atom": 0.0}, {"order": "spins opposed in all of the Fe–Fe pairs at 5.79 Å and none at 6.66 Å", "energy_meV_per_magnetic_atom": 0.1}, {"order": "spins opposed in all of the Fe–Fe pairs at 5.79 Å and all at 6.66 Å", "energy_meV_per_magnetic_atom": 0.1}]}, "ground_state": {"method": "r²SCAN+U", "program": "dft", "energy_above_hull_meV_per_atom": 62}, "notes_on_the_results": {"notes": ["By their coarse meshes of k-points, the list's energies can be several meV off.", "The lowest orders that were compared lie within 1 meV per magnetic atom of each other, so in this method the crystal would order only below about 10 K, if at all, unless other pairs of spins couple more strongly.", "The crystal's relaxation began in space group P-3m1 with 12 atoms in the primitive cell, and didn't keep that symmetry.", "The magnetic order is undecided, since the lowest states are too close to rank with confidence. One of them has opposed spins and no net moment, and the values are for another.", "This is the lowest state found from seven collinear starts. The list's distances and energies, per Fe, are from rougher runs with fewer k-points, on the structure relaxed from parallel spins. With the full k-points, and relaxed only where that promised a gain, the best other state lies within 0.1 meV per Fe of it. The gap depends on the order: in r²SCAN+U and on the same k-points, another state, with opposed spins and no net moment, has a gap that is 0.07 eV wider. In the rougher runs, an opposed order at +0.1 meV per Fe has a gap in r²SCAN+U that is 0.16 eV wider than parallel spins'. The list leaves out further states, from +0.3 up.", "The electrons with a U may settle in several states, and this is the lowest that a search found in this cell. The orbitals with a U have less symmetry than the starting structure, and the atoms were free to follow. A run that starts from free atoms' orbitals, with high parallel spins, ends instead in a metal. That lies 61 meV per atom above the lowest state that a search of the orbitals finds, with both on a starting guess that a learned potential had relaxed and DFT hadn't."]}}